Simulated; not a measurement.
{"property": "how strain changes a hop's barrier", "host": "zinc-blende GaAs", "formula": "GaAs", "defect": "Si on a site of Ga paired with a vacancy of Ga", "symbol": "Si_Ga–v_Ga", "method": "Plane-wave PAW DFT, in a supercell of 256 sites with one k-point away from Γ, Gaussian smearing of 0.01 eV and no symmetry, at 0 K and without vibrations, dispersion or spin–orbit coupling. The starts are the lowest form and the highest saddle of the lowest path for long-range travel that a search with elastic bands had found in r²SCAN, without strain and with an older build. That path keeps the vacancy within 5.6 Å of the guest. r²SCAN relaxed the atoms to 0.005 eV/Å without strain, and to 0.01 at each strain of the series. The saddle, to twice those forces, came from a minimum-mode search that tested its curvature and order once but not its ends, and was mostly followed by relaxations across that mode and our own Newton steps along it. HSE06 and PBEsol each moved the atoms again, without strain. Each method has its own lattice and elastic constants, and its cutoff's middle is 450 eV in r²SCAN, 390 eV in HSE06 and 390 eV in PBEsol. Each relaxed cell was searched for lower electronic states. A strained one starts from the unstrained structure and magnetic order, so another form may come lower under strain. Dipoles come from the stress less the perfect supercell's, averaged over the defect's own symmetry. Charged formation energies have Kumagai and Oba's correction, with r²SCAN's static permittivity and its slope in the strain. Their dipoles take the band edge's own slope, in place of the program's estimated offset. A barrier is a plain difference of energies.", "known_error": "This kind missed its check against measurements. The main methods missed five measured migration volumes, all small, by 93% of their mean size on average. Only one was in a host with a gap, germanium, where r²SCAN has the right sign but over twice the size. No saddle's anisotropy was checked. A migration volume can depend on the supercell's size, mostly in oxides and Ge. In r²SCAN a larger supercell changed 13 of 77 migration volumes by over 10% and 0.5 Å³, with a median of 19% among those. Ten of them were among the 32 in oxides, and two among the five in Ge.", "definitions": "Strain and stress are positive in tension. The conventional cell's a lies along x and its b in the plane of x and y, and tensors are listed as xx, yy, zz, yz, xz and xy. The elastic dipole is minus the formation energy's slope in the strain, with the atoms' chemical potentials fixed. The relaxation volume is that energy's slope in the pressure, where 1 Å³ is 6.24 meV/GPa. It's the crystal's change of volume at a fixed number of sites. An atom's listed neighbours are only its nearest, and may leave out bonds that are over about a tenth longer. So these volumes and the series leave out the new site that a vacancy's atom may take elsewhere, which its formation volume and enthalpy would include. A charged defect's values depend on where its electrons go, and have the Fermi level tied to the valence band's top unless they name the conduction band. Where a strain splits either edge, dipoles and slopes take its mean. The barrier is the saddle's energy over the lowest form's, which needn't lie beside it, and leaves out the defect's formation. The migration dipole is the saddle's less the mean over the lowest form's orientations, and a positive migration volume means that pressure raises the barrier. Under biaxial strain the crystal is a film on the named plane with a free face, and under uniaxial stress a bar along the named direction with free sides, both by linear elasticity. Slopes are for the printed orientation under each equivalent plane or direction. The series takes at each sign the one that lowers the energy most, as if the defect could turn, and does so for the form and the saddle separately, so it gives the easiest copy of this hop, which needn't be enough for long-range travel. The barrier's slopes hold only while a strain splits the lowest form's orientations by less than kT.", "notes": ["This charge needn't be the stable one at a given Fermi level."], "host_crystal": {"space_group": "F-43m", "a_b_c_Å": {"r²SCAN": [5.668, 5.668, 5.668], "HSE06": [5.684, 5.684, 5.684], "PBEsol": [5.659, 5.659, 5.659]}, "volume_per_atom_Å3": {"r²SCAN": 22.76, "HSE06": 22.95, "PBEsol": 22.66}, "bulk_modulus_GPa": {"r²SCAN": 72, "HSE06": 72, "PBEsol": 69}, "elastic_constants_in_r²SCAN_GPa": {"C11": 117, "C12": 50, "C44": 60}, "band_gap_eV": {"r²SCAN": 0.96, "HSE06": 1.28, "PBEsol": 0.43}, "gap_under_pressure_meV_per_GPa": {"r²SCAN": 110.7, "HSE06": 117.0, "PBEsol": 107.0}}, "lowest_form": {"charge": -2, "net_spin_μB": 0, "structure_in_r²SCAN": {"point_group_within_0.04_Å": "m", "in_words": "One Si has 4 As at 2.35 to 2.42 Å, and lies on a site of Ga, which in the perfect crystal has 4 neighbours at a mean 2.45 Å. A site of Ga, which in the perfect crystal has 4 neighbours at a mean 2.45 Å, is empty, with 4 As at 2.17 to 2.25 Å from its middle.", "nearest_atoms_Å": ["Si 1.40 -1.40 0.04", "As -2.67 0.16 -1.28", "As -0.16 2.67 -1.28", "As -2.66 2.66 1.23", "As -0.06 0.06 1.17", "As 2.78 -0.04 -1.41", "As 2.83 -2.83 1.34", "As 0.04 -2.78 -1.41"]}, "Bader_charges_and_volumes_in_r²SCAN": "Si +1.12 e and 15.1 Å³; the perfect host's As -0.77 e and 28.9 Å³; the perfect host's Ga +0.77 e and 16.6 Å³", "elastic_dipole_eV": {"r²SCAN": [-7.9, -7.9, -8.9, 0.1, -0.1, -0.6], "HSE06": [-8.3, -8.3, -9.3, 0.1, -0.1, -0.6], "PBEsol": [-9.7, -9.7, -10.6, 0.1, -0.1, -0.5]}, "relaxation_volume_Å3": {"r²SCAN": -18.2, "HSE06": -19.3, "PBEsol": -23.1}, "relaxation_volume_with_the_Fermi_level_at_the_conduction_band_Å3": {"r²SCAN": -53.7, "HSE06": -56.8, "PBEsol": -57.4}}, "saddle": {"charge": -2, "net_spin_μB": 0, "structure_in_r²SCAN": {"point_group_within_0.04_Å": "m", "in_words": "One Si lies between the sites, with 1 As at 2.29 Å and 4 As at 2.67 to 2.74 Å. A site of Ga, which in the perfect crystal has 4 neighbours at a mean 2.45 Å, is empty, with 4 As at 2.20 to 2.33 Å from its middle. A site of Ga, which in the perfect crystal has 4 neighbours at a mean 2.45 Å, is empty, with 1 As at 2.15 Å, 2 As at 2.35 Å and 1 As at 3.02 Å from its middle. The host's other largest moves are As by 0.58 Å and As by 0.31 Å.", "nearest_atoms_Å": ["Si -0.04 0.04 -0.38", "As -2.62 2.62 1.45", "As 0.40 -0.40 1.82", "As 2.72 -2.72 1.43", "As -0.04 -2.58 -1.20", "As 2.58 0.04 -1.20", "As -2.58 -0.07 -1.21", "As 0.07 2.58 -1.21"]}, "Bader_charges_and_volumes_in_r²SCAN": "Si +0.90 e and 16.3 Å³", "elastic_dipole_eV": {"r²SCAN": [-11.4, -11.4, -3.0, -0.4, 0.4, 0.6], "HSE06": [-12.3, -12.3, -3.6, -0.4, 0.4, 0.5], "PBEsol": [-12.8, -12.8, -5.6, -0.3, 0.3, 1.0]}, "relaxation_volume_Å3": {"r²SCAN": -19.0, "HSE06": -20.9, "PBEsol": -24.1}, "relaxation_volume_with_the_Fermi_level_at_the_conduction_band_Å3": {"r²SCAN": -54.4, "HSE06": -58.4, "PBEsol": -58.4}}, "hop": {"largest_moves_between_its_ends": "Si by (-2.8, 2.8, 0.0) Å", "barrier_eV": {"r²SCAN": 2.45, "HSE06": 2.55, "PBEsol": 2.14}, "migration_dipole_eV": {"r²SCAN": [-3.1, -3.1, 5.2, -0.4, 0.4, 0.6], "HSE06": [-3.6, -3.6, 5.0, -0.4, 0.4, 0.5], "PBEsol": [-2.8, -2.8, 4.4, -0.3, 0.3, 1.0]}, "migration_volume_Å3": {"r²SCAN": -0.8, "HSE06": -1.7, "PBEsol": -1.0}, "slopes_of_the_barrier": {"meV_per_%_of_biaxial_strain": {"(0 0 1)": {"r²SCAN": 108, "HSE06": 115, "PBEsol": 96}, "(0 1 0), (1 0 0)": {"r²SCAN": -48, "HSE06": -45, "PBEsol": -41}}, "meV_per_%_of_strain_under_uniaxial_stress": {"[1 1 0]": {"r²SCAN": 47, "HSE06": 52, "PBEsol": 37}, "[1 -1 0]": {"r²SCAN": 59, "HSE06": 61, "PBEsol": 57}, "[1 0 -1], [0 1 1]": {"r²SCAN": -19, "HSE06": -18, "PBEsol": -17}, "[0 1 -1], [1 0 1]": {"r²SCAN": -28, "HSE06": -26, "PBEsol": -23}}}, "classical_rates_with_an_assumed_prefactor_of_1e13_per_s": {"at_400_°C": {"log10_of_hops_per_s": {"r²SCAN": -5.4, "HSE06": -6.1, "PBEsol": -3.0}, "factor_at_1_GPa_of_pressure": {"r²SCAN": 1.1, "HSE06": 1.2, "PBEsol": 1.1}, "range_of_the_methods_in_decades": 3.1}}}, "agreement_of_the_methods": "Each of the defect's volumes and slopes has 3 methods. Of the 11 that aren't close to zero, they agree on every sign, and their range is a median 15% of the largest size.", "series_in_r²SCAN": {"hydrostatic_pressure": {"volume_change_%": [-1.5, 0.0, 1.5], "pressure_GPa": [1.13, 0.0, -1.05], "lowest_form": {"mean_distance_from_Si_to_its_4_nearest_As_Å": [2.388, 2.398, 2.408], "mean_distance_from_an_empty_site_of_Ga_to_its_neighbours_Å": [2.164, 2.194, 2.225]}, "saddle": {"mean_distance_from_Si_to_its_1_nearest_As_Å": [2.284, 2.292, 2.3], "mean_distance_from_an_empty_site_of_Ga_to_its_neighbours_Å": [2.338, 2.363, 2.387]}, "barrier_eV": [2.446, 2.453, 2.457]}, "biaxial_strain_on_(0 0 1)_unless_another_is_named": {"strain_%": [-2.0, -1.0, 0.0, 1.0, 2.0], "stress_GPa": [-2.68, -1.29, 0.0, 1.2, 2.31], "volume_change_per_unit_strain": 1.15, "lowest_form": {"plane": ["(0 1 0)", "(0 1 0)", null, "(0 0 1)", "(0 0 1)"], "mean_distance_from_Si_to_its_4_nearest_As_Å": [2.381, 2.389, 2.398, 2.404, 2.409], "mean_distance_from_an_empty_site_of_Ga_to_its_neighbours_Å": [2.152, 2.173, 2.194, 2.221, 2.248]}, "saddle": {"plane": ["(0 0 1)", "(0 0 1)", null, "(0 1 0)", "(0 1 0)"], "mean_distance_from_Si_to_its_1_nearest_As_Å": [2.296, 2.294, 2.292, 2.3, 2.31], "mean_distance_from_an_empty_site_of_Ga_to_its_neighbours_Å": [2.325, 2.344, 2.363, 2.383, 2.402]}, "barrier_eV": [2.238, 2.348, 2.453, 2.405, 2.335]}, "uniaxial_stress_along_[1 1 0]_unless_another_is_named": {"strain_%": [-1.0, 0.0, 1.0], "stress_GPa": [-1.26, 0.0, 1.19], "volume_change_per_unit_strain": 0.56, "lowest_form": {"direction": ["[0 1 -1]", null, "[1 -1 0]"], "mean_distance_from_Si_to_its_4_nearest_As_Å": [2.394, 2.398, 2.399], "mean_distance_from_an_empty_site_of_Ga_to_its_neighbours_Å": [2.184, 2.194, 2.208]}, "saddle": {"direction": ["[1 -1 0]", null, "[0 1 -1]"], "mean_distance_from_Si_to_its_1_nearest_As_Å": [2.291, 2.292, 2.299], "mean_distance_from_an_empty_site_of_Ga_to_its_neighbours_Å": [2.351, 2.363, 2.372]}, "barrier_eV": [2.397, 2.453, 2.434]}}, "run_times": ["r²SCAN relaxation and search for lower states of the perfect supercell, in the DFT code (256 atoms): 281 s on 32 vCPUs (AMD EPYC).", "r²SCAN relaxation and search for lower states, in the DFT code (255 atoms): 419 s on 32 vCPUs (AMD EPYC).", "r²SCAN relaxations and searches for lower states under strain of the perfect supercell, in the DFT code, 5 runs (256 atoms): 495 to 864 s each on 32 vCPUs (AMD EPYC).", "r²SCAN relaxations and searches for lower states under strain, in the DFT code (255 atoms): 4,047 s on 32 vCPUs (AMD EPYC).", "r²SCAN saddle search and search for lower states, in the DFT code (255 atoms): 2,892 s on 32 vCPUs (AMD EPYC).", "r²SCAN saddle searches and searches for lower states under strain, in the DFT code (255 atoms): 5,155 s on 32 vCPUs (AMD EPYC).", "HSE06 relaxation and search for lower states of the perfect supercell, in the DFT code (256 atoms): 90 s on one H200.", "HSE06 relaxation and search for lower states, in the DFT code (255 atoms): 94 s on one H200.", "HSE06 saddle search and search for lower states, in the DFT code (255 atoms): 134 s on one H200.", "PBEsol relaxation and search for lower states of the perfect supercell, in the DFT code (256 atoms): 171 s on 32 vCPUs (AMD EPYC).", "PBEsol relaxation and search for lower states, in the DFT code (255 atoms): 286 s on 32 vCPUs (AMD EPYC).", "PBEsol saddle search and search for lower states, in the DFT code (255 atoms): 540 s on 32 vCPUs (Intel Xeon)."]}